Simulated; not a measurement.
{"formula": "Ti5NbSn2", "space_group": "I4/mmm", "property": "electric field gradients and quadrupole couplings", "method": {"name": "r²SCAN", "program": "dft", "known_error": "In our tests on 74 crystals, none a known magnet or with a U, 83 quadrupole couplings lay typically 10% from the measured ones, but small ones can be far off, and in four salts with nearly degenerate d orbitals Fe's Mössbauer splittings were mostly 1.6 to 3 times too large."}, "notes": ["The gradients are for atoms at rest. Vzz is the tensor's principal value of largest size. A coupling is the size of eQVzz/h, for the isotope's tabulated quadrupole moment Q (Stone, IAEA, INDC(NDS)-0833, 2021). A site's number counts its element's sites in the structure's order.", "Spin–orbit coupling is left out, which can move the gradients at and beside Sn. In our tests it moved some heavy elements' by next to nothing, and Bi's in Bi₂Se₃ by over half.", "The gradients are those of the magnetic state, whose order, uneven filling of the orbitals or slight distortion can give a site a gradient or an asymmetry that the structure's symmetry forbids. Where it makes a site's atoms differ, the largest is given. An NQR line leaves out the hyperfine field of that order, which would split it.", "The remaining notes are on the crystal's structure and ground state.", "r²SCAN can give a metal moments that are too large, or that the real one lacks, and can choose the wrong order."], "caution": "Some of these results are doubtful; see the notes after them.", "structure": {"cell": {"a": 6.197, "c": 7.506}, "sites": [["Ti", "2a", 0, 0, 0], ["Ti", "8f", 0.25, 0.25, 0.25], ["Nb", "2b", 0, 0, 0.5], ["Sn", "4c", 0, 0.5, 0]], "relaxed_in": "r²SCAN", "starting_structure": "a calculated one from the Alexandria database"}, "values": {"sites": {"Ti1": {"Vzz_1e21_V_per_m2": -3.52, "asymmetry": 0.0, "isotope": "49Ti", "quadrupole_coupling_size_MHz": 21.0, "highest_NQR_line_MHz": 4.5}, "Ti2": {"Vzz_1e21_V_per_m2": -5.02, "asymmetry": 0.18, "isotope": "49Ti", "quadrupole_coupling_size_MHz": 30.0, "highest_NQR_line_MHz": 6.4}, "Nb": {"Vzz_1e21_V_per_m2": -3.06, "asymmetry": 0.0, "Vzz_axis": "along c", "isotope": "93Nb", "quadrupole_coupling_size_MHz": 23.7, "highest_NQR_line_MHz": 3.95}, "Sn": {"Vzz_1e21_V_per_m2": 3.08, "asymmetry": 0.9}}}, "ground_state": {"method": "r²SCAN", "program": "dft", "energy_above_hull_meV_per_atom": 40, "magnetic_order": "ferromagnetic"}, "notes_on_the_results": {"notes": ["By Löwdin's projections, Nb's d orbitals hold 4.64 electrons, and dxy + dx²−y² − (dxz + dyz)/2 − dz² is −0.09, with z along the axis of Vzz. These counts move charge from anions to cations, so they compare only between sites with like neighbours, and to about 0.03 electron. A positive imbalance makes Vzz more positive, but uneven p orbitals, which aren't counted, often outweigh it.", "At Ti1, Ti2 and Sn, a coarser mesh of k-points may change the gradient by up to a quarter, or by 0.04 × 10²¹ V/m² where it is small.", "Where the asymmetry is near 1, Vzz's sign and axis say little.", "The remaining notes are on the crystal's structure and ground state.", "Another structure of this formula, one from OQMD in space group P-4m2, lies 11 meV per atom below the crystal."]}, "run_times": {"this_property": ["r²SCAN single point with electric field gradients, 2 runs (8 atoms, spin-polarised): 28 s (11×11×11 k-mesh) and 45 s (14×14×14 k-mesh) on 16 vCPUs (AMD EPYC).", "r²SCAN single point (8 atoms, 9×9×9 k-mesh, spin-polarised): 66 s on 4 vCPUs (Intel Xeon).", "Together these used 24 vCPU-minutes."]}}